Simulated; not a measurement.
{"material": "amorphous Al₂O₃", "defect": "C in place of O", "method": "These results are calculated by density functional theory, in the hybrid HSE06 unless a key names another functional. The film is modelled by 6 periodic cells, with no surface, which were chosen from 8 for a low energy and a wide gap. First the learned potential PET-MAD-S 1.6 quenched them from the melt at about 60 K/ps, with springs to keep hot anions from pairing. r²SCAN then aged each by keeping whichever of over 100 local disturbances lowered it, and r²SCAN+rVV10 relaxed it to zero stress. Plain r²SCAN then relaxed its atoms once more. Each site is a random O atom of a cell. The film only relaxes about the defect, and isn't melted or annealed with it, so an impurity that was there during growth may be bonded otherwise. Our plane-wave PAW DFT code relaxed each charge at fixed volume and spin, first in r²SCAN (500 eV) from distorted starts and from the neighbouring charges' structures, and then in HSE06 (450 eV) from the best of those, at the k-point (¼, ¼, ¼), with Γ too for the band edges. Spin–orbit coupling and zero-point motion are left out. Charged cells have Kumagai and Oba's correction, and vertical levels that of Gake et al., both in our own code, with the film's dielectric constants from perturbation theory in r²SCAN, at Γ in one to three of its cells.", "known_error": "In our tests, mostly on vacancies, H and main-group guests in oxides and nitrides, a site's thermodynamic level in HSE06 moved by 0.05 eV in VASP at the same structures (root mean square), by 0.2 in a cell four times as large, and by 0.2 with 60% more starts, which moved a mean of six sites by 0.1. Most hardly moved, and a few by 1 eV or more. Those starts moved HSE06's vertical levels by 0.4 eV, and formation energies in both HSE06 and r²SCAN by 0.2, apart from two sites in Si₃N₄. Where we compared them, HSE06's gaps of such cells lay from about 1.5 eV under measured ones (SiO₂ and AlN) to about 1 over (Nb₂O₅), so whether a level near an edge is in a real film's gap isn't settled.", "check_against_measurements": "In HSE06, eleven vertical levels in amorphous oxides were 0.9 eV from measured absorption, photoemission and detrapping energies (root mean square), which misses our bar of 0.6, though an absorption also has the attraction that these leave out. The error in a change was 1.2 eV, against 2.1 for predicting none. HSE06's thermodynamic levels in two silicate glasses failed against redox potentials in melts: under 80% of pairs were in order, and changes were worse than predicting none. A melt compensates each charge and these cells don't, and the errors follow the defect's charge, by about 1 eV for each unit.", "definitions": "A level is the Fermi level at which two relaxed charges are equal in energy, whatever barrier lies between them. A vertical level keeps the atoms of its first charge, and has no attraction between electron and hole. Each method's edges are its own highest filled and lowest empty levels of the same cell with nothing added. They can be tail states, and they and the film's own traps can lie on the miscoordinated atoms that a fast quench leaves. U is the level at which a charge gains an electron less that at which it loses one. It is given only at sites where every carrier is on or beside the defect, so its mean needn't be the difference of the mean levels. A carrier counts as spread if under about half of it lies in a sphere of 15 atoms' volume. So small a cell can't hold a shallow, hydrogen-like state. A state with no unpaired electron is spin-restricted. Each method has its own state of each charge, which is the lowest that it found, except that one with a spread carrier has to be 0.7 eV lower to count, and one with a carrier trapped elsewhere 0.5 eV. Charges that weren't tried can be lower, as the film itself can trap further carriers. A bond is any contact within 0.45 Å of the covalent radii's sum that no third atom bridges at over 80°. Formation energies have the Fermi level at the method's own valence edge, and exchange atoms with graphite and O₂ molecules. They leave out what the glass itself gained, where undoing the defect shows a gain. An atom's spin or share is that in its Voronoi cell.", "charges_tried": ["+2", "+1", "0", "−1", "−2"], "site": "6 of 6", "place_angstrom": [2.81, 4.63, 2.67], "bonds_of_the_O_that_was_there_in_r2scan": "Al at 1.77, Al at 1.77, Al at 1.92 Å", "the_host_cells_atoms_by_number_of_bonds_in_r2scan": {"Al": {"4": 23, "5": 18, "6": 3}, "O": {"2": 2, "3": 60, "4": 4}}, "structure_before_relaxing_made_from_the_r2scan_host": {"lattice_angstrom": [[10.379, -0.126, -0.168], [-0.122, 10.994, 0.298], [-0.164, 0.294, 10.325]], "positions_angstrom": {"Al1": [9.37, 5.5, 9.98], "Al2": [4.65, 4.14, 8.92], "Al3": [6.24, 9.67, 0.53], "Al4": [5.31, 1.0, 8.33], "Al5": [2.15, 4.43, 6.67], "Al6": [9.16, 10.41, 7.39], "Al7": [10.15, 7.38, 1.06], "Al8": [6.72, 7.25, 6.27], "Al9": [5.57, 5.66, 3.26], "Al10": [0.75, 8.6, 6.04], "Al11": [1.83, 10.7, 7.97], "Al12": [3.55, 9.36, 9.43], "Al13": [1.16, 7.33, 8.89], "Al14": [2.05, 1.73, 5.33], "Al15": [7.47, 1.43, 6.8], "Al16": [10.28, 11.08, 3.56], "Al17": [8.65, 8.2, 3.78], "Al18": [3.04, 5.98, 4.01], "Al19": [3.95, 3.55, 1.84], "Al20": [4.0, 6.62, 7.93], "Al21": [2.92, 0.42, 2.65], "Al22": [7.67, 2.97, 0.29], "Al23": [0.22, 1.63, 0.87], "Al24": [8.01, 4.48, 5.14], "Al25": [8.55, 0.62, 9.44], "Al26": [1.61, 8.7, 3.57], "Al27": [1.1, 4.72, 2.21], "Al28": [7.91, 8.29, 9.04], "Al29": [9.87, 2.8, 3.22], "Al30": [7.86, 5.78, 2.03], "Al31": [0.35, 6.05, 4.68], "Al32": [4.38, 8.55, 2.34], "Al33": [7.7, 0.39, 2.15], "Al34": [0.78, 10.07, 10.88], "Al35": [10.03, 5.36, 7.37], "Al36": [4.69, 3.72, 5.64], "Al37": [6.99, 10.04, 4.84], "Al38": [2.98, 2.4, 10.17], "Al39": [3.97, 9.02, 6.15], "Al40": [5.11, 0.81, 4.88], "Al41": [5.52, 6.89, 0.17], "Al42": [7.06, 4.31, 7.69], "Al43": [6.58, 2.65, 3.2], "Al44": [0.52, 2.28, 8.1], "O45": [4.55, 5.19, 4.71], "O46": [7.18, 8.22, 4.81], "O47": [6.41, 8.48, 9.95], "O48": [0.77, 9.97, 4.61], "O49": [6.97, 5.53, 6.29], "O50": [1.69, 1.3, 7.05], "O51": [0.57, 3.09, 1.83], "O52": [8.92, 2.34, 10.09], "O53": [8.6, 4.95, 8.4], "O54": [5.81, 9.51, 2.21], "O55": [10.44, 4.52, 3.46], "O56": [5.61, 1.06, 6.58], "O57": [8.2, 3.13, 3.87], "O58": [7.76, 3.13, 6.46], "O59": [5.17, 9.98, 5.28], "O60": [2.89, 7.78, 8.69], "O61": [3.76, 3.77, 0.11], "O62": [8.71, 7.18, 10.12], "O63": [7.9, 10.87, 6.22], "O64": [0.64, 3.85, 7.33], "O65": [8.39, 4.48, 0.94], "O66": [7.63, 10.67, 0.83], "O67": [3.2, 5.08, 7.87], "O68": [5.5, 3.97, 2.48], "O69": [1.29, 2.3, 9.73], "O70": [0.74, 8.18, -0.24], "O71": [4.92, 7.58, 6.72], "O72": [1.93, 5.6, 5.42], "O73": [5.42, 2.56, 4.56], "O74": [4.33, 7.06, 3.25], "O75": [9.32, 1.2, 2.35], "O76": [6.41, 3.8, 9.38], "O77": [3.05, 9.62, 2.83], "O78": [6.94, 1.99, 1.59], "O79": [3.31, 0.85, 4.36], "O80": [7.06, 1.18, 8.53], "O81": [4.19, 8.06, 0.6], "O82": [9.46, 1.14, 7.66], "O83": [2.98, 3.16, 5.77], "O84": [8.5, 10.0, 3.59], "O85": [2.47, 8.45, 5.41], "O86": [6.21, 6.28, 1.62], "O87": [0.34, 5.85, 1.19], "O88": [2.14, 10.47, 9.74], "O89": [10.05, 7.63, 4.68], "O90": [1.61, 6.89, 3.4], "O91": [10.93, 8.78, 1.91], "O92": [3.58, 1.74, 1.61], "O93": [5.32, 3.91, 7.24], "O94": [10.02, 11.2, 10.48], "O95": [4.12, 2.17, 8.88], "O96": [3.39, 10.0, 7.56], "O97": [0.5, 5.73, 9.14], "O98": [4.87, 10.58, 9.69], "O99": [1.16, 11.48, 2.37], "O100": [6.63, 0.63, 3.67], "O101": [5.1, 6.08, 9.18], "O102": [7.79, 7.94, 7.4], "O103": [0.53, 7.24, 7.24], "O104": [0.4, 9.88, 7.29], "O105": [7.31, 5.49, 3.72], "O106": [0.53, 1.77, 4.43], "O107": [8.49, 9.93, 8.92], "O108": [8.81, 7.24, 2.33], "O109": [9.52, 5.26, 5.68], "C110": [2.81, 4.63, 2.67]}}, "gap_in_hse06_ev": 5.28, "gap_in_r2scan_ev": 4.16, "levels": [{"charges": "+2/+1", "above_valence_edge_in_hse06_ev": 2.54, "below_conduction_edge_in_hse06_ev": 2.74, "above_valence_edge_in_r2scan_ev": 1.57}, {"charges": "+1/0", "above_valence_edge_in_hse06_ev": 3.47, "below_conduction_edge_in_hse06_ev": 1.81, "above_valence_edge_in_r2scan_ev": 2.39}, {"charges": "0/−1", "above_valence_edge_in_hse06_ev": 2.65, "below_conduction_edge_in_hse06_ev": 2.63, "above_valence_edge_in_r2scan_ev": 1.83}, {"charges": "−1/−2", "above_valence_edge_in_hse06_ev": 4.61, "below_conduction_edge_in_hse06_ev": 0.67, "above_valence_edge_in_r2scan_ev": 3.76}, {"charges": "+1/−1", "above_valence_edge_in_hse06_ev": 3.06, "below_conduction_edge_in_hse06_ev": 2.22, "above_valence_edge_in_r2scan_ev": 2.11}], "vertical_levels": [{"from_charge": "+2", "to_charge": "+1", "above_valence_edge_in_hse06_ev": 4.3, "below_conduction_edge_in_hse06_ev": 0.98}, {"from_charge": "+1", "to_charge": "+2", "above_valence_edge_in_hse06_ev": 0.82, "below_conduction_edge_in_hse06_ev": 4.45}, {"from_charge": "+1", "to_charge": "0", "above_valence_edge_in_hse06_ev": 5.52, "below_conduction_edge_in_hse06_ev": -0.24, "notes_on_hse06": ["Here it lies within the conduction band."]}, {"from_charge": "0", "to_charge": "+1", "above_valence_edge_in_hse06_ev": -0.3, "below_conduction_edge_in_hse06_ev": 5.57, "notes_on_hse06": ["Here it lies within the valence band."]}, {"from_charge": "0", "to_charge": "−1", "above_valence_edge_in_hse06_ev": 4.24, "below_conduction_edge_in_hse06_ev": 1.04}, {"from_charge": "−1", "to_charge": "0", "above_valence_edge_in_hse06_ev": 1.12, "below_conduction_edge_in_hse06_ev": 4.16}, {"from_charge": "−1", "to_charge": "−2", "above_valence_edge_in_hse06_ev": 5.75, "below_conduction_edge_in_hse06_ev": -0.47, "notes_on_hse06": ["Here it lies within the conduction band."]}, {"from_charge": "−2", "to_charge": "−1", "above_valence_edge_in_hse06_ev": 3.42, "below_conduction_edge_in_hse06_ev": 1.85}], "u_by_charge_in_hse06_ev": {"+1": 0.93, "0": -0.82, "−1": 1.96}, "states_in_hse06": [{"charge": "+2", "unpaired_electrons": 0, "carriers": "on or beside the defect", "lowest_of_the_charges_tried_at_fermi_levels": "below 2.54 eV", "formation_energy_in_r2scan_ev": 5.19, "correction_included_in_hse06_ev": 0.77, "bonds_of_the_added_C": "O at 1.29, Al at 2.01, Al at 2.08 Å", "new_bonds_between_anions": ["O68–C110 at 1.29 Å"], "unpaired_electrons_tried_in_either_method": [0, 2], "starts": {"HSE06": 1, "r²SCAN": 16}, "largest_force_ev_per_angstrom": 0.022, "relaxed_positions_of_atoms_that_moved_over_0.15_angstrom": {"Al4": [5.27, 0.93, 8.19], "Al8": [6.66, 7.17, 6.4], "Al9": [5.47, 5.81, 3.39], "Al17": [8.59, 8.01, 3.89], "Al18": [3.06, 6.3, 4.25], "Al19": [4.72, 3.0, 1.45], "Al33": [7.72, -0.11, 2.25], "Al37": [6.97, 9.87, 4.98], "Al38": [2.95, 2.28, 10.02], "Al43": [6.92, 2.41, 3.4], "O45": [4.59, 5.38, 4.9], "O46": [7.1, 8.04, 4.9], "O47": [6.46, 8.44, 10.1], "O55": [10.67, 4.46, 3.49], "O57": [8.4, 3.1, 3.94], "O61": [3.92, 3.57, 0.03], "O66": [7.48, 10.8, 0.82], "O68": [4.25, 4.38, 2.54], "O72": [1.93, 5.73, 5.54], "O73": [5.47, 2.67, 4.36], "O74": [4.4, 7.27, 3.41], "O75": [9.18, 1.04, 2.46], "O78": [6.45, 2.7, 1.68], "O84": [8.33, 9.74, 3.67], "O86": [6.09, 6.11, 1.67], "O92": [3.75, 1.49, 1.39], "O95": [4.05, 2.07, 8.7], "O105": [7.14, 5.21, 3.68], "O108": [8.79, 7.05, 2.44], "C110": [3.07, 4.84, 2.77]}}, {"charge": "+1", "unpaired_electrons": 1, "carriers": "on or beside the defect", "lowest_of_the_charges_tried_at_fermi_levels": "above 2.54 eV and below 3.06 eV", "formation_energy_in_r2scan_ev": 6.76, "correction_included_in_hse06_ev": 0.18, "bonds_of_the_added_C": "O at 1.42, Al at 1.91, Al at 1.92 Å", "new_bonds_between_anions": ["O51–C110 at 1.42 Å"], "atoms_with_most_spin": [{"atom": "C110", "spin": 0.75}, {"atom": "O51", "spin": 0.1, "from_the_added_atom_angstrom": 1.4, "bonds": "C at 1.42, Al at 1.85, Al at 1.94 Å"}], "unpaired_electrons_tried_in_either_method": [1, 3], "starts": {"HSE06": 1, "r²SCAN": 19}, "largest_force_ev_per_angstrom": 0.026, "relaxed_positions_of_atoms_that_moved_over_0.15_angstrom": {"Al2": [4.72, 4.31, 8.88], "Al4": [5.24, 0.68, 8.1], "Al6": [9.31, 10.45, 7.45], "Al7": [10.0, 7.45, 1.03], "Al9": [5.27, 5.56, 3.18], "Al10": [0.85, 8.71, 6.09], "Al11": [2.14, 11.04, 8.07], "Al12": [3.48, 9.31, 9.56], "Al13": [1.04, 7.51, 8.89], "Al18": [3.16, 6.54, 4.64], "Al19": [3.83, 3.06, 1.53], "Al21": [2.95, 0.26, 2.56], "Al24": [8.03, 4.33, 5.2], "Al26": [1.49, 8.61, 3.56], "Al27": [1.27, 5.31, 2.41], "Al31": [0.32, 5.99, 4.83], "Al33": [7.71, 0.65, 2.16], "Al34": [0.75, 10.14, 11.03], "Al38": [2.99, 1.87, 9.89], "Al40": [5.27, 0.82, 4.71], "Al43": [6.62, 3.15, 3.16], "O45": [4.39, 5.2, 4.75], "O46": [7.33, 8.16, 4.84], "O47": [6.44, 8.48, 10.12], "O48": [0.93, 9.99, 4.66], "O49": [6.91, 5.41, 6.19], "O50": [1.52, 1.37, 6.88], "O51": [0.78, 3.0, 1.83], "O56": [5.72, 0.98, 6.42], "O57": [8.35, 3.07, 3.92], "O61": [3.96, 3.17, -0.24], "O66": [7.52, 10.82, 0.89], "O68": [5.05, 3.96, 2.38], "O69": [1.25, 2.17, 9.64], "O72": [1.88, 5.7, 5.62], "O73": [5.57, 2.65, 4.52], "O74": [4.41, 7.14, 3.44], "O77": [2.94, 9.46, 2.82], "O78": [6.96, 2.25, 1.68], "O79": [3.42, 0.87, 4.22], "O81": [4.1, 7.96, 0.66], "O84": [8.7, 9.99, 3.67], "O85": [2.6, 8.24, 5.37], "O89": [10.31, 7.64, 4.54], "O90": [1.83, 6.75, 3.35], "O91": [10.76, 8.72, 2.0], "O92": [3.71, 1.23, 1.29], "O95": [3.63, 1.35, 8.36], "O98": [4.89, 10.41, 9.66], "O99": [1.17, 11.31, 2.27], "O100": [6.73, 0.51, 3.65], "O102": [7.56, 7.78, 7.49], "O103": [0.41, 7.37, 7.23], "O104": [0.59, 9.96, 7.39], "O105": [7.03, 5.02, 3.57], "O106": [0.62, 1.74, 4.31], "O108": [8.7, 7.16, 2.4], "C110": [2.05, 3.62, 2.01]}}, {"charge": "0", "unpaired_electrons": 2, "carriers": "on or beside the defect", "formation_energy_in_r2scan_ev": 9.16, "bonds_of_the_added_C": "Al at 1.91, Al at 1.95, Al at 2.15 Å", "atoms_with_most_spin": [{"atom": "C110", "spin": 1.52}], "other_minima": [{"uncorrected_energy_over_this_in_hse06_ev": 0.08, "unpaired_electrons": 2}], "unpaired_electrons_tried_in_either_method": [0, 2], "starts": {"HSE06": 2, "r²SCAN": 18}, "largest_force_ev_per_angstrom": 0.029, "relaxed_positions_of_atoms_that_moved_over_0.15_angstrom": {"Al19": [4.17, 3.37, 1.77], "O68": [5.66, 3.93, 2.44], "O92": [3.7, 1.58, 1.5], "C110": [2.9, 4.45, 2.71]}}, {"charge": "−1", "unpaired_electrons": 1, "carriers": "on or beside the defect", "lowest_of_the_charges_tried_at_fermi_levels": "above 3.06 eV and below 4.61 eV", "formation_energy_in_r2scan_ev": 10.98, "correction_included_in_hse06_ev": 0.23, "bonds_of_the_added_C": "Al at 1.87, Al at 1.91, Al at 1.96 Å", "atoms_with_most_spin": [{"atom": "C110", "spin": 0.79}], "unpaired_electrons_tried_in_either_method": [1], "starts": {"HSE06": 1, "r²SCAN": 16}, "largest_force_ev_per_angstrom": 0.03, "relaxed_positions_of_atoms_that_moved_over_0.15_angstrom": {"Al9": [5.39, 5.57, 3.22], "Al19": [4.09, 3.51, 1.75], "O68": [5.66, 3.89, 2.42], "O74": [4.36, 7.2, 3.4], "O90": [1.54, 7.02, 3.48], "C110": [2.99, 4.76, 2.62]}}, {"charge": "−2", "unpaired_electrons": 0, "lowest_of_the_charges_tried_at_fermi_levels": "above 4.61 eV", "formation_energy_in_r2scan_ev": 14.74, "correction_included_in_hse06_ev": 0.94, "bonds_of_the_added_C": "Al at 1.83, Al at 1.88, Al at 1.92, Al at 2.22 Å", "unpaired_electrons_tried_in_either_method": [0], "starts": {"HSE06": 1, "r²SCAN": 8}, "largest_force_ev_per_angstrom": 0.023, "relaxed_positions_of_atoms_that_moved_over_0.15_angstrom": {"Al9": [5.17, 5.51, 3.12], "Al16": [10.43, 11.22, 3.55], "Al27": [1.29, 4.74, 2.18], "Al30": [7.7, 5.72, 2.12], "O45": [4.57, 5.33, 4.87], "O61": [3.85, 3.64, -0.02], "O68": [5.69, 3.85, 2.34], "O72": [1.88, 5.72, 5.51], "O74": [4.3, 7.27, 3.46], "O84": [8.3, 9.92, 3.55], "O89": [9.92, 7.65, 4.77], "O90": [1.5, 7.04, 3.51], "O92": [3.7, 1.63, 1.46], "O95": [4.08, 2.03, 8.75], "O105": [7.17, 5.43, 3.77], "C110": [3.12, 4.84, 2.6]}}]}